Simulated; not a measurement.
{"formula": "Mg2B2O5", "space_group": "P2_1/c", "property": "quasiparticle band gap", "method": {"name": "G₀W₀ from r²SCAN, without phonons or spin–orbit coupling", "program": "dft", "known_error": "In our tests on 11 crystals to which it gave over 7 eV, G₀W₀ from r²SCAN missed the measured band gap by 0.45 eV on average and by up to 0.9, and was too wide in all five oxides and too narrow in three of four fluorides."}, "notes": ["Excitons absorb light below this gap: by some tens of meV in a covalent semiconductor, by up to several tenths of an eV in an oxide, and by 1 to 4 eV where molecular ions or separate groups, such as NO₂⁻ or VO₄³⁻, hold them.", "The DFT code gives the quasiparticle levels, and our own scripts extrapolate them in plane waves and k-points and interpolate them onto a denser mesh of k-points.", "Coordinates of k are in the reciprocal axes of the conventional cell."], "caution": "Some of these results are doubtful; see the notes after them.", "values": {"band_gap_eV": 8.88, "gap_type": "indirect, but nearly direct", "valence_top_at": "zone-boundary point k = (0.5, 0, −0.5)", "conduction_bottom_at": "Γ", "least_direct_gap_eV": 8.9, "least_direct_gap_at": "Γ", "numerical_error_eV": 0.1, "quasiparticle_weight_at_valence_top": 0.81, "quasiparticle_weight_at_conduction_bottom": 0.87, "gap_between_the_same_states_in_r²SCAN_eV": 6.09, "gap_between_the_same_states_with_bare_exchange_eV": 16.1}, "structure": {"cell": {"a": 9.197, "b": 3.109, "c": 12.393, "beta": 104.95}, "sites": [["Mg", "4e", 0.1025, 0.2557, 0.4372], ["Mg", "4e", 0.352, 0.7316, 0.3549], ["B", "4e", 0.1682, 0.1624, 0.6902], ["B", "4e", 0.3572, 0.6886, 0.091], ["O", "4e", 0.0549, 0.2535, 0.0978], ["O", "4e", 0.178, 0.2328, 0.2978], ["O", "4e", 0.2587, 0.7543, 0.4887], ["O", "4e", 0.2977, -0.072, 0.6814], ["O", "4e", 0.4932, 0.232, 0.3875]], "relaxed_in": "r²SCAN", "starting_structure": "a measured one from the Crystallography Open Database"}, "ground_state": {"method": "r²SCAN", "program": "dft", "energy_above_hull_meV_per_atom": 0, "band_gap_eV": 6.07, "magnetic_order": "none"}, "notes_on_the_results": {"notes": ["Other k-points, in another valley or along a flat band, lie so near an edge in energy that whether the gap is direct is too close to tell. Taken at face value, the valence band is about as high at a point near k = (0.33, 0.15, −0.58) as at the zone-boundary point k = (0.5, 0, −0.5).", "In r²SCAN the valence-band top is at a point near k = (0.4, 0.15, 0.32), where G₀W₀'s band is too near its own top to tell which is higher.", "On 24 k-points, with the screening and the empty bands cut off at 100 eV, G₀W₀'s gap is an unconverged 8.24 eV. Extrapolating the mesh, from 6 and 24 points, changes that by 0.00 eV. Extrapolating the basis, by runs with harder PAW files and cutoffs of up to 260 eV on a coarser mesh, and by a remainder that is fitted to higher cutoffs in small cells, changes it by +0.64 eV. The numerical error is about ±0.10 eV, mostly from the basis.", "Leaving out phonons usually makes so wide a gap wider than the real one, but G₀W₀ itself can fall short here, and the two errors then partly cancel: against measured gaps with the phonons' narrowing removed, G₀W₀ from r²SCAN was 0.3 eV too narrow in MgO and 0.9 in LiF."]}, "run_times": {"this_property": ["G₀W₀@r²SCAN quasiparticle energies with their ground state, 3 runs (36 atoms): from 20 s (3 k-points, 889 bands, 100 eV screening cutoff) to 39 s (6 k-points, 889 bands, 100 eV screening cutoff) on 4 vCPUs (AMD EPYC), summing to 95 s.", "G₀W₀@r²SCAN quasiparticle energies with their ground state, 2 runs (36 atoms): 51 s (3 k-points, 3,371 bands, 260 eV screening cutoff) and 52 s (24 k-points, 889 bands, 100 eV screening cutoff) on 60 vCPUs (Intel Xeon).", "G₀W₀@r²SCAN quasiparticle energies with their ground state (36 atoms, 3 k-points, 1,760 bands, 165 eV screening cutoff): 20 s on 16 vCPUs (AMD EPYC).", "r²SCAN single point with band energies (36 atoms, 30 k-points, bands at 8 k-points): 6 s on 16 vCPUs (AMD EPYC).", "Together these used 1.9 vCPU-hours."]}}